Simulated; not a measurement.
{"formula": "La2Au4SnBi", "space_group": "P-3m1", "property": "surface energy and work function", "of": {"face": "(0 0 0 1)", "termination": "half a plane of Bi, with Au at 1.11 Å beneath it as cut"}, "method": {"name": "r²SCAN on a slab", "program": "dft"}, "notes": ["The cut leaves half of one plane on each side, and a face that ends in a whole plane can have very different values.", "The cut breaks 14.8 Au–Bi (3.01 Å), 14.8 La–Bi (3.71 Å) and 9.8 La–Au (3.55 Å) bonds per nm², besides 14.8 Au–Au (3.57 Å) contacts, for the two new faces together.", "The slab is bare and stoichiometric. A learned potential (PET-OMat) chose its cut and starting positions, from which r²SCAN relaxed it.", "The values leave out spin–orbit coupling."], "caution": "Some of these results are doubtful; see the notes after them.", "values": {"surface_energy_J_per_m2": null, "work_function_eV": null}, "structure": {"cell": {"a": 4.846, "c": 9.748}, "sites": [["La", "2d", "1/3", "2/3", 0.2497], ["Au", "2d", "1/3", "2/3", 0.614], ["Au", "2d", "1/3", "2/3", 0.9085], ["Sn", "1a", 0, 0, 0], ["Bi", "1b", 0, 0, 0.5]], "relaxed_in": "r²SCAN", "starting_structure": "a calculated one from the Open Quantum Materials Database", "slab": {"atoms": 32, "thickness_A": 19.5, "surface_cell": {"a": 4.85, "b": 8.39, "gamma": 90.0}}}, "ground_state": {"method": "r²SCAN", "program": "dft", "energy_above_hull_meV_per_atom": 14, "magnetic_order": "none"}, "notes_on_the_results": {"notes": ["More than 3.5 Å below the face, neighbouring atoms move 0.5 Å against each other as the slab relaxes, so it may no longer be a piece of this crystal. So its figures are unreliable, and none is given as a value."], "on_the_method": {"known_error": "None applies, since it gives no value."}}, "run_times": {"this_property": ["The learned potential PET-OMat, first guess at the structure, which DFT may not use (8 atoms): 11 s on 4 vCPUs (Intel Xeon).", "The learned potential PET-OMat, screening and relaxations of candidate slabs, 4 runs (at most 112 atoms): from 37 s (1 face) to 5.2 min (12 faces) on 16 vCPUs, summing to 7.7 min.", "r²SCAN relaxation in a fixed cell, 6 runs (cell with vacuum): from 24 s (16 atoms, 64 k-points, 5 steps) to 3.2 min (24 atoms, 32 k-points, 12 steps) on 16 vCPUs, summing to 11 min.", "r²SCAN single point, 12 runs: from 10 s (16 atoms, 144 k-points, cell with vacuum) to 12 min (48 atoms, 36 k-points, cell with vacuum) on 16 vCPUs, summing to 22 min.", "Together these used 11 vCPU-hours.", "These runs were for 6 cuts of its faces together."]}}